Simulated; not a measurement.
{"formula": "K5AuP2", "space_group": "P6_3/mmc", "property": "electric field gradients and quadrupole couplings", "method": {"name": "r²SCAN+rVV10", "program": "dft", "known_error": "These runs use's own PAW data, which differ from the ground state's."}, "notes": ["The gradients are for atoms at rest. Vzz is the tensor's principal value of largest size. A coupling is the size of eQVzz/h, for the isotope's tabulated quadrupole moment Q (Stone, IAEA, INDC(NDS)-0833, 2021). A site's number counts its element's sites in the structure's order.", "Spin–orbit coupling is left out, which can move the gradients at and beside Au. In our tests it moved some heavy elements' by next to nothing, and Bi's in Bi₂Se₃ by over half."], "caution": "The crystal's structure or ground state is in some doubt; see the notes after the results.", "structure": {"cell": {"a": 5.597, "c": 18.645}, "sites": [["K", "2c", "1/3", "2/3", 0.25], ["K", "4e", 0, 0, 0.1466], ["K", "4f", "1/3", "2/3", 0.049], ["Au", "2d", "1/3", "2/3", 0.75], ["P", "4f", "1/3", "2/3", 0.6221]], "relaxed_in": "r²SCAN+rVV10", "starting_structure": "a measured one from the Crystallography Open Database"}, "values": {"sites": {"K1": {"Vzz_1e21_V_per_m2": 2.0, "asymmetry": 0.0, "isotope": "39K", "quadrupole_coupling_size_MHz": 2.91, "highest_NQR_line_MHz": 1.46}, "K2": {"Vzz_1e21_V_per_m2": 4.35, "asymmetry": 0.0, "isotope": "39K", "quadrupole_coupling_size_MHz": 6.34, "highest_NQR_line_MHz": 3.17}, "K3": {"Vzz_1e21_V_per_m2": -0.53, "asymmetry": 0.0, "isotope": "39K", "quadrupole_coupling_size_MHz": 0.766, "highest_NQR_line_MHz": 0.383}, "Au": {"Vzz_1e21_V_per_m2": -63.8, "asymmetry": 0.0, "Vzz_axis": "along c (towards a neighbouring P)", "isotope": "197Au", "quadrupole_coupling_size_MHz": 844, "highest_NQR_line_MHz": 422}, "P": {"Vzz_1e21_V_per_m2": 2.61, "asymmetry": 0.0}}}, "ground_state": {"method": "r²SCAN+rVV10", "program": "dft", "energy_above_hull_meV_per_atom": 0, "magnetic_order": "none"}, "notes_on_the_results": {"notes": ["By Löwdin's projections in the DFT code, Au's d orbitals hold 9.71 electrons, and dxy + dx²−y² − (dxz + dyz)/2 − dz² is +0.22, with z along the axis of Vzz. These counts move charge from anions to cations, so they compare only between sites with like neighbours, and to about 0.03 electron. A positive imbalance makes Vzz more positive, but uneven p orbitals, which aren't counted, often outweigh it.", "The gradient at Au is less sure than the known error says. Those of linear gold(I) were 11 to 38% too small, and those of square-planar gold(III) up to 1.9 mm/s off, most of all where the measured one is near zero.", "The remaining notes are on the crystal's structure and ground state.", "At its size, the gap in r²SCAN+rVV10 is typically 20 to 40% too narrow, by our tests, and can be under half the real one."]}, "run_times": {"this_property": ["r²SCAN+rVV10 single point with electric field gradients (16 atoms, 98 k-points): 16 s on 4 vCPUs (Intel Xeon).", "r²SCAN+rVV10 single point (16 atoms, 98 k-points): 41 s on 4 vCPUs (AMD EPYC).", "Together these used 3.8 vCPU-minutes."]}}